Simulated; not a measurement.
{"formula": "Na4MoO5", "space_group": "I4", "property": "refractive index and optical absorption", "method": {"name": "r²SCAN by independent particles, moved to HSE06's gap, without excitons, local fields, phonons or spin–orbit coupling", "program": "dft", "known_error": "In our tests on 54 crystals with direct gaps over 1.2 eV, it missed the refractive index measured below the gap by 3% on average, while Abbe numbers were about a quarter too high, and absorption near the edge was often only half the measured."}, "notes": ["The onsets share the error of HSE06's gap. In our tests on 35 oxides of early transition metals to which it gave over 4 eV, HSE06's gap was always wider than the measured one, mostly an edge of absorption, by 1.0 eV on average.", "Coordinates of k are in the reciprocal axes of the conventional cell.", "The remaining notes are on the crystal's structure and ground state.", "In a wide-gap oxide of Ti, V, Nb, Ta, Mo or W, the gap in r²SCAN is typically 0 to 15% below the measured edge of absorption, by our tests."], "caution": "The crystal's structure or ground state is in some doubt; see the notes after the results.", "values": {"refractive_index_at_long_wavelengths": 1.89, "electronic_permittivity": 3.57, "refractive_index_at_589_nm": 1.94, "refractive_index_at_589_nm_by_polarisation": {"across c": 2.01, "along c": 1.81}, "birefringence_at_long_wavelengths": 0.169, "birefringence_at_589_nm": 0.198, "abbe_number": 22, "onset_of_direct_absorption_at_1_per_μm_eV": 4.42, "onset_above_band_gap_eV": 0.01, "onset_of_direct_absorption_at_10_per_μm_eV": 5.13, "direct_absorption_at_589_nm_per_μm": 0, "efficiency_of_an_ideal_solar_cell_0.5_μm_thick_by_direct_absorption_percent": 0.0}, "structure": {"cell": {"a": 7.124, "c": 4.882}, "sites": [["Na", "8c", 0.094, 0.304, 0], ["Mo", "2a", 0, 0, 0.4471], ["O", "2a", 0, 0, 0.0795], ["O", "8c", 0.0797, 0.2473, 0.5242]], "relaxed_in": "r²SCAN", "starting_structure": "a calculated one from the Alexandria database"}, "ground_state": {"method": "r²SCAN", "program": "dft", "energy_above_hull_meV_per_atom": 6, "magnetic_order": "none"}, "notes_on_the_results": {"notes": ["Every transition is moved up by 1.11 eV, which makes the least direct gap 4.41 eV, as in HSE06. That is also its band gap.", "The transition across r²SCAN's least direct gap, at a point near k = (0.85, 0.03, 0), is forbidden or nearly so: its Kane energy 2|p|²/m is under 0.01 eV. The first transition at that point whose mean Kane energy is 1 eV or more lies 2.77 eV higher.", "Some polarisation reaches 1 per μm at 4.41 eV, and at 5.18 eV all of them do, a spread of 0.77 eV. By axis, it is first reached at 4.41 eV across c and 5.18 eV along c. In between, the strongest absorption falls back to 0.44 per μm, at 5.07 eV.", "Up to 11 eV, the mean ε₂, smoothed by 0.1 eV, has 6 peaks, of which the lowest in energy and the most prominent are 8.0 at 5.3 eV, 6.5 at 5.8 eV, 5.1 at 6.8 eV and 3.8 at 8.9 eV.", "The remaining notes are on the crystal's structure and ground state.", "The crystal lies 6 meV per atom above another structure of this formula, in space group P-1."]}, "run_times": {"this_property": ["HSE06 single point with band energies (10 atoms, 45 k-points, bands at 6 k-points): 12 s on 16 vCPUs (Intel Xeon).", "r²SCAN single point with independent-particle optics (10 atoms, 160 k-points, 80-point k-mesh for the optics, 74 bands, k·p interpolation between the k-points): 46 s on 4 vCPUs (Intel Xeon).", "r²SCAN single point with independent-particle optics (10 atoms, 160 k-points, 1 k-point for the optics, 21 empty bands): 23 s on 4 vCPUs (Intel Xeon).", "Together these used 7.8 vCPU-minutes."]}}